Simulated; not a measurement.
{"formula": "Mg2Si5N8", "space_group": "Cc", "property": "band gap", "method": {"name": "HSE06, without phonons or spin–orbit coupling, but for the values that name the coupling", "program": "dft"}, "notes": ["HSE06's band edges were sought on its k-mesh, at points where the ground state's bands lie at or near their edges, and where its own levels pointed to a narrower gap. So a place that symmetry doesn't fix is usually taken from those bands, and is only rough.", "Coordinates of k are in the reciprocal axes of the conventional cell."], "structure": {"cell": {"a": 14.105, "b": 5.356, "c": 9.543, "beta": 110.98}, "sites": [["Mg", "4a", 0, 0.2367, 0], ["Mg", "4a", 0.0514, 0.2596, 0.629], ["Si", "4a", 0.0289, 0.225, 0.3183], ["Si", "4a", 0.2193, 0.0046, 0.0172], ["Si", "4a", 0.2253, 0.312, 0.2711], ["Si", "4a", 0.332, 0.1855, 0.8231], ["Si", "4a", 0.3348, 0.4938, 0.5813], ["N", "4a", 0.0937, 0.0456, 0.4749], ["N", "4a", 0.1007, 0.3964, 0.2336], ["N", "4a", 0.2462, 0.0152, 0.355], ["N", "4a", 0.2585, 0.2783, 0.1142], ["N", "4a", 0.2899, 0.2256, 0.632], ["N", "4a", 0.3166, 0.4858, 0.8912], ["N", "4a", 0.4562, 0.0886, 0.8958], ["N", "4a", 0.4629, 0.482, 0.6742]], "relaxed_in": "r²SCAN", "starting_structure": "a calculated one from the Open Quantum Materials Database"}, "values": {"band_gap_eV": 4.69, "gap_type": "indirect", "valence_top_at": "near k = (0.14, 0, 0.33)", "conduction_bottom_at": "Γ", "least_direct_gap_eV": 4.77, "least_direct_gap_at": "Γ", "band_gap_with_spin_orbit_eV": 4.69}, "ground_state": {"method": "r²SCAN", "program": "dft", "energy_above_hull_meV_per_atom": 56, "band_gap_eV": 3.85, "magnetic_order": "none"}, "notes_on_the_results": {"notes": ["At their nearest, the two edges' k-points lie 0.26 Å⁻¹ apart.", "Spin–orbit coupling doesn't change the gap in r²SCAN on this structure, and so is taken not to change HSE06's."], "on_the_method": {"known_error": "In our tests on crystals other than halides to which it gave 4 to 6 eV, HSE06 missed 14 measured band gaps by 0.4 eV on average, nearly always too narrow, and 28 edges of absorption by as much, either way."}}, "run_times": {"this_property": ["HSE06 single point with band energies (30 atoms, 20 k-points, bands at 3 k-points): 2.1 min on 16 vCPUs (AMD EPYC).", "r²SCAN+SOC single point with band energies (30 atoms, 30 k-points, with a search for the band edges over many further k-points): 7.2 min on 16 vCPUs (AMD EPYC).", "Together these used 2.5 vCPU-hours.", "Of these, the runs added for a study of the band edges with spin–orbit coupling (methods run: r²SCAN+SOC) used 1.9 vCPU-hours.", "A calculation may also rest on runs that weren't added for it."]}}